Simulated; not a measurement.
{"material": "amorphous Ga₆₅In₃₅ oxide", "family": "amorphous oxide semiconductors", "design": {"base": "Ga", "second": "In", "second_percent": 35, "third": null, "third_percent": 0, "fourth": null, "fourth_percent": 0}, "nominal_atomic_percent": {"Ga": 26.0, "In": 14.0, "O": 60.0}, "method": "One cell of this glass, which learned potentials quenched from the melt and DFT then relaxed. One cell's values scatter about the glass's. Springs kept the hot anions from pairing. So fast a quench leaves more disorder than a real glass has, and the composition may really crystallise or unmix. VASP then calculated the cells in r²SCAN+rVV10 at one k-point, without spin. A cell counts as relaxed if no force is over 0.15 eV/Å. A learned potential proposes how the ions follow a strain or a field, and directions in which it slides are pinned. That can leave one cell's modulus a fifth too high. The moduli are Voigt's averages, an upper bound. Neighbours are counted within 1.32 times the cation's usual distance to its three nearest anions, and their means are over the cations. The mean bond length averages each kind of bond's median. The formation energy is from the elements' crystals and molecules, whose runs had their own cutoff and k-meshes, with no correction. The electrons' responses are plain r²SCAN's. ε∞ is from our DFT code, by perturbation theory on a 3×3×3 mesh, with the cells as VASP had relaxed them. The ions' part of κ is VASP's, with Born charges from a finite field at one k-point. The spectrum is VASP's, of independent electrons on a 3×3×3 mesh, with the empty bands raised by HSE06's shift. Tauc's line is fitted where α is 30,000 to 200,000 per cm, and no gap is given where it ends well below the cells' lowest transitions. The index is at 633 nm, from our DFT code's ε∞, with that spectrum's dispersion.", "check_against_measurements": {"summary": "Against measurements on dense films and bulk glasses of oxides and oxynitrides, this method's mean error, and its root-mean-square error in a change, were: density 1% low and 5% (45 cases); Young's modulus 18% low and 21% (29 cases); index 1% high and 3% (34 cases); dielectric constant κ 3% low and 37% (76 cases); Tauc gap 13% low and 23% (31 cases, and 1 with no value). Over amorphous materials of all sorts, they were 1% high and 2% for 50 bond lengths, and 1% high and 13% for 53 coordination numbers. No formation energy or thermal conductivity was compared. Those cases had ε∞ from VASP's finite field at one k-point, so the index and κ with our DFT code's ε∞ haven't been compared with measurements.", "properties": {"density": {"bar": "met", "least_change_taken_as_resolved": "12%"}, "Young's modulus": {"bar": "missed, with an error in a change of 21% (23% among films), against a bar of 11% and 64% for predicting no change", "least_change_taken_as_resolved": "26%"}, "refractive index": {"bar": "missed, with an error in a change of 4.1% among films, against a bar of 3.5% and 19% for predicting no change", "least_change_taken_as_resolved": "7%"}, "dielectric constant κ": {"bar": "missed, with an error in a change of 37% (45% among films), against a bar of 15% and 90% for predicting no change", "least_change_taken_as_resolved": "57%"}, "mean bond length": {"bar": "missed, with an error in a change of 2.7% among films, against a bar of 2% and 22% for predicting no change", "least_change_taken_as_resolved": "4%"}, "mean coordination number": {"bar": "missed, with an error in a change of 13% (15% among films), against a bar of 10% and 69% for predicting no change", "least_change_taken_as_resolved": "17%"}}}, "atoms_in_the_cell": {"Ga": 26, "In": 14, "O": 60}, "density_g_per_cm3": 5.976, "youngs_modulus_gpa": 134.174, "mean_coordination": 4.95, "mean_bond_length_angstrom": 2.003, "formation_energy_ev_per_atom": -1.965, "static_dielectric_constant": 12.781, "refractive_index": 2.017, "bulk_modulus_gpa": 121.303, "shear_modulus_gpa": 50.991, "electronic_dielectric_constant": 3.919, "hse06_gap_between_levels_at_gamma_ev": 2.992, "failures": [], "structure_from_the_learned_potential": {"cubic_cell_side_angstrom": 10.701, "positions_angstrom": {"Ga": [[10.084, 5.041, 2.299], [8.308, 7.124, 9.198], [8.177, 9.386, 6.852], [3.623, 8.988, 1.898], [2.722, 3.439, 9.436], [2.579, 0.181, 4.084], [5.152, 0.255, 7.357], [10.101, 9.758, 9.318], [2.109, 7.664, 9.862], [2.279, 3.787, 6.172], [1.833, 2.774, 2.157], [4.078, 5.689, 4.352], [6.599, 6.958, 6.517], [6.964, 1.244, 2.176], [10.477, 10.395, 4.942], [0.102, 5.006, 9.669], [8.204, 4.142, 7.112], [1.305, 6.187, 4.395], [5.089, 9.223, 10.017], [0.016, 2.921, 4.764], [2.753, 5.72, 1.252], [7.105, 4.494, 3.504], [8.155, 9.132, 1.093], [10.012, 1.16, 2.033], [0.086, 7.322, 7.292], [7.227, 0.796, 9.905]], "In": [[2.323, 0.7, 7.259], [7.719, 1.54, 5.512], [4.987, 3.774, 7.389], [2.052, 0.346, 10.455], [0.545, 8.671, 1.944], [5.277, 6.162, 9.57], [3.592, 7.754, 7.018], [6.15, 6.832, 1.881], [9.094, 7.304, 4.163], [4.678, 2.199, 4.312], [6.003, 9.427, 4.449], [10.26, 2.069, 8.112], [5.094, 3.522, 0.812], [8.078, 3.885, 10.663]], "O": [[7.311, 5.644, 9.648], [0.974, 9.118, 10.4], [2.907, 4.302, 7.749], [7.974, 7.789, 2.329], [1.154, 2.281, 6.422], [1.55, 10.374, 5.509], [3.685, 9.854, 7.489], [5.272, 2.03, 2.221], [9.757, 10.131, 1.398], [9.221, 0.165, 6.189], [10.386, 1.262, 3.895], [0.968, 4.499, 5.15], [2.494, 7.65, 1.207], [1.744, 7.563, 7.999], [3.977, 4.026, 5.273], [3.949, 7.831, 9.307], [6.844, 4.612, 1.632], [7.273, 8.048, 7.943], [0.271, 3.531, 2.838], [2.582, 2.03, 3.676], [9.083, 3.698, 8.708], [7.259, 0.308, 3.736], [6.649, 2.451, 10.363], [9.294, 2.96, 6.017], [6.228, 7.97, 0.034], [2.862, 6.729, 5.28], [7.012, 10.575, 0.846], [8.875, 0.564, 9.145], [0.263, 6.623, 2.804], [3.065, 1.618, 9.191], [2.702, 5.426, 3.081], [9.834, 8.859, 7.68], [9.961, 6.296, 8.623], [0.982, 1.427, 1.193], [10.277, 9.025, 3.799], [2.18, 9.841, 2.653], [3.839, 10.055, 0.403], [6.837, 2.881, 7.16], [8.978, 8.484, 10.251], [5.815, 5.831, 3.816], [7.741, 8.319, 5.333], [6.653, 10.568, 6.399], [6.667, 2.972, 4.362], [5.071, 8.436, 2.791], [4.582, 5.765, 0.883], [10.693, 6.948, 5.539], [9.761, 4.967, 0.523], [2.839, 3.67, 0.891], [5.858, 10.592, 9.043], [1.693, 5.871, 10.339], [0.708, 0.371, 8.675], [5.233, 7.987, 5.78], [4.374, 0.11, 4.424], [5.2, 5.966, 7.453], [0.858, 3.378, 9.355], [8.531, 2.19, 1.695], [4.294, 1.767, 6.66], [4.579, 4.061, 9.546], [8.779, 5.235, 3.582], [7.865, 5.666, 6.24]]}}, "structure_relaxed_by_dft": {"cubic_cell_side_angstrom": 10.677, "positions_angstrom": {"Ga": [[10.07, 5.044, 2.273], [8.317, 7.081, 9.147], [8.155, 9.397, 6.887], [3.607, 8.965, 1.902], [2.713, 3.429, 9.411], [2.573, 0.166, 4.085], [5.137, 0.27, 7.336], [10.089, 9.72, 9.334], [2.12, 7.638, 9.856], [2.274, 3.764, 6.138], [1.834, 2.758, 2.159], [4.088, 5.713, 4.365], [6.588, 6.968, 6.489], [6.936, 1.255, 2.184], [10.441, 10.379, 4.944], [0.107, 4.958, 9.62], [8.186, 4.15, 7.118], [1.312, 6.183, 4.362], [5.101, 9.217, 10.017], [0.003, 2.936, 4.737], [2.747, 5.696, 1.247], [7.111, 4.482, 3.514], [8.072, 9.068, 1.055], [9.968, 1.145, 2.018], [0.109, 7.307, 7.261], [7.202, 0.808, 9.891]], "In": [[2.308, 0.695, 7.249], [7.716, 1.545, 5.506], [4.965, 3.78, 7.367], [2.057, 0.356, 10.436], [0.511, 8.665, 1.927], [5.283, 6.148, 9.542], [3.597, 7.745, 7.007], [6.139, 6.794, 1.895], [9.064, 7.292, 4.168], [4.664, 2.2, 4.311], [6.012, 9.406, 4.425], [10.209, 2.02, 8.054], [5.078, 3.516, 0.796], [8.066, 3.863, 10.655]], "O": [[7.299, 5.609, 9.604], [0.986, 9.098, 10.391], [2.874, 4.304, 7.726], [7.942, 7.768, 2.361], [1.134, 2.262, 6.39], [1.541, 10.331, 5.513], [3.677, 9.83, 7.467], [5.235, 2.037, 2.22], [9.693, 10.106, 1.354], [9.234, 0.211, 6.244], [10.315, 1.267, 3.887], [0.956, 4.508, 5.14], [2.495, 7.621, 1.2], [1.755, 7.565, 7.991], [3.986, 4.03, 5.26], [3.972, 7.818, 9.305], [6.834, 4.603, 1.638], [7.232, 8.04, 7.953], [0.273, 3.528, 2.819], [2.563, 2.028, 3.698], [9.058, 3.652, 8.708], [7.27, 0.311, 3.735], [6.608, 2.462, 10.328], [9.264, 2.982, 6.001], [6.275, 7.989, 0.081], [2.85, 6.742, 5.277], [6.963, 10.561, 0.852], [8.845, 0.53, 9.124], [0.275, 6.628, 2.768], [3.093, 1.605, 9.163], [2.715, 5.405, 3.082], [9.805, 8.82, 7.687], [9.944, 6.228, 8.543], [0.975, 1.411, 1.197], [10.218, 9.027, 3.78], [2.15, 9.82, 2.642], [3.838, 10.048, 0.415], [6.812, 2.884, 7.141], [8.999, 8.397, 10.251], [5.834, 5.826, 3.842], [7.741, 8.326, 5.353], [6.647, 10.557, 6.382], [6.664, 2.942, 4.335], [5.049, 8.392, 2.796], [4.581, 5.752, 0.877], [0.003, 6.955, 5.505], [9.739, 4.978, 0.499], [2.836, 3.65, 0.881], [5.852, 10.57, 9.013], [1.697, 5.828, 10.298], [0.712, 0.36, 8.665], [5.212, 7.975, 5.735], [4.379, 0.105, 4.397], [5.181, 5.967, 7.421], [0.848, 3.314, 9.331], [8.5, 2.21, 1.668], [4.267, 1.775, 6.623], [4.567, 4.065, 9.51], [8.789, 5.217, 3.587], [7.851, 5.667, 6.215]]}}, "run_times": ["r²SCAN response to a field in our DFT code, 4 runs (100 atoms): 26 to 39 s each on one H100."]}